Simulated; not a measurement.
{"formula": "LuBiO3", "space_group": "R3c", "property": "spontaneous polarisation and its reversal", "method": {"name": "r²SCAN, by the Berry phase along a path from a relaxed non-polar structure, at 0 K", "program": "The DFT code, with our own scripts for that structure, the path, the branch and the barrier", "known_error": "In our tests on 22 ferroelectric phases, the polarisation at 0 K was typically 28% from the one measured at finite temperature and usually too high, by half or more in all five with barriers under 5 meV per atom. At worst it was 6.6 times the measured one in SrBi₂Ta₂O₉ and 3.5 times in Sn₂P₂S₆, or 1.9 and 2.3 times other published values, which we took up only after seeing those misses. No measurement tests the barrier or the field."}, "notes": ["The polarisation is the change from the reference, a non-polar structure halfway to the reversed crystal, on the one branch that the Berry phase follows over 7 points of a path from there to the crystal, which are interpolated and not relaxed. It is the charge that this route carries, and one that moves other atoms, or turns whole molecules, can give another size or the opposite sign.", "The reference was relaxed with its symmetry held, and is given with its own axes, origin and order of sites.", "The shifts of the crystal's sites run from the reference to the crystal, and are measured from the mean of the O atoms.", "The reference is the top of the path. Another route could be easier.", "The ideal field comes from the path's steepest slope of the energy against the polarisation, with the whole crystal turning over at once. Real crystals switch at far lower fields, by moving the walls between domains, if they don't break down first.", "Of three far references that were found, DFT was given only the two that a learned potential, PET-OMat, chose after relaxing each itself. No value here is the potential's.", "Where a cation has a lone pair, as Pb, Bi and Sn can, r²SCAN can greatly overstate the polar distortion, as it did in PbTiO₃ and Sn₂P₂S₆.", "The values leave out spin–orbit coupling.", "The remaining notes are on the crystal's structure and ground state.", "With spin–orbit coupling a gap in r²SCAN is usually too narrow, so it needn't be nearer the real one than the gap without."], "caution": "Some of these results are doubtful; see the notes after them.", "values": {"spontaneous_polarisation_μC_per_cm2": 111, "switching_barrier_upper_bound_meV_per_atom": 124, "polar_well_depth_upper_bound_meV_per_atom": 124, "ideal_switching_field_upper_bound_MV_per_cm": 17.2, "its_components_along_the_axes_μC_per_cm2": {"c": -111}, "quanta_between_branches_μC_per_cm2": {"c": 157}, "shifts_along_the_polarisation_Å": {"Lu": 0.38, "Bi": 0.94, "O": 0.0}, "reference_band_gap_eV": 1.91, "reference_energy_above_the_crystal_meV_per_atom": 124, "reference_structure": {"space_group": "R-3c", "cell": {"a": 5.928, "c": 14.386}, "sites": [["Lu", "6b", 0, 0, 0], ["Bi", "6a", 0, 0, 0.25], ["O", "18e", 0.3828, 0, 0.25]]}}, "structure": {"cell": {"a": 5.955, "c": 14.895}, "sites": [["Lu", "6a", 0, 0, 0], ["Bi", "6a", 0, 0, 0.2121], ["O", "18b", 0.0369, 0.4258, 0.2755]], "relaxed_in": "r²SCAN", "starting_structure": "a calculated one from the Materials Project"}, "ground_state": {"method": "r²SCAN", "program": "dft", "energy_above_hull_meV_per_atom": 42, "magnetic_order": "none"}, "notes_on_the_results": {"notes": ["The path has a gap at every point that was calculated.", "Another reference, in space group R-3c, lies 362 meV per atom above the crystal. Its unrelaxed path's barrier is 362 meV per atom. By that route the polarisation would be 45.2 μC/cm² along +c, since other atoms end in other places, and so more or less charge is carried across the crystal.", "The search went on to far references, which take a large shear, or a shift of over 1.2 Å for some atom or 0.56 Å as a root mean square. Their paths' values are printed only for comparison, since a real crystal may well not switch by so long a route.", "A far one, in space group Imma, lies 250 meV per atom above the crystal. Its unrelaxed path's barrier is 461 meV per atom, and it carries 111 μC/cm².", "A far one, in space group Pm-3m, lies 563 meV per atom above the crystal. It gives no polarisation, since it has no gap, or one under 0.15 eV, in r²SCAN (whose gaps are usually too narrow).", "The remaining notes are on the crystal's structure and ground state.", "Another structure of this formula, one built by analogy in space group C2/c, lies 11 meV per atom below the crystal.", "Without spin–orbit coupling, a wide gap in r²SCAN of an oxide of Bi is typically within about 10% of the measured edge of absorption."]}, "run_times": {"this_property": ["r²SCAN relaxation, 6 runs (10 atoms): from 8 s (4×4×4 k-mesh, 5 steps) to 20 s (4×4×4 k-mesh, 10 steps) on 4 vCPUs (AMD EPYC), summing to 80 s.", "r²SCAN relaxation, 2 runs (10 atoms): 9 s (245 k-points, 2 steps) and 13 s (135 k-points, 5 steps) on 16 vCPUs (AMD EPYC).", "r²SCAN single point, 3 runs (10 atoms): from 9 s (6×6×6 k-mesh) to 13 s (7×7×7 k-mesh) on 4 vCPUs (AMD EPYC), summing to 31 s.", "r²SCAN single point with band energies, 6 runs (10 atoms): from 7 s (4×4×4 k-mesh, bands at 25 k-points) to 19 s (5×5×5 k-mesh, bands at 101 k-points) on 4 vCPUs (AMD EPYC), summing to 74 s.", "r²SCAN single point with band energies (10 atoms, 144 k-points, bands at 231 k-points): 10 s on 16 vCPUs (AMD EPYC).", "r²SCAN single point with Berry-phase polarisation, 23 runs (10 atoms): from 28 s (6×6×6 k-mesh) to 1.8 min (7×7×7 k-mesh) on 4 vCPUs (AMD EPYC), summing to 25 min.", "The learned potential PET-OMat, screening of polarisation-switching paths (10 atoms, 3 paths): 30 s on 4 vCPUs (AMD EPYC).", "Together these used 2.1 vCPU-hours."]}}